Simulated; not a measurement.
{"formula": "Y8PtSe3S4", "space_group": "R-3m", "property": "orbital make-up of the electronic states", "method": {"name": "r²SCAN, with Löwdin's projections of the states", "program": "our DFT code", "known_error": "In our tests on 61 crystals, our DFT code and VASP agreed within 0.05 eV on a centre and 1 point on a share nine times in ten, but another choice of orbitals often changes a share by 10 to 60% of itself, and typically moves a centre by 0.1 eV, or by 0.3 for an early metal's d and 0.7 for a metal's p."}, "notes": ["Our DFT code projects the states on free atoms' orbitals, made orthogonal by Löwdin's method, and our own script averages over energy, so counts and shares are approximate.", "A shell's centre is the mean energy of the middle 80% of its filled states, over all its element's atoms, and its marks are the means around their 10% and 90% points. Its count includes its share of the bonds, so a formally empty shell has one too.", "Energies are from the Fermi level, and states are counted down to −12 eV, or −17 for Y 4d, Se 4p and S 3p. A shell may have gaps between its marks, so its centre is a mean and needn't be a level. Weight in a distant band can pull a mark far out, and the centre too.", "Densities of states are of both spins, and are converged to about 5%, except beside narrow peaks and in dips. Those at the Fermi level are averaged over about 0.1 eV, so beside a steep edge they take in its tail.", "The rest of the states lies in shells that aren't named, such as most elements' outer s, or in no orbital, as between the atoms. Most metals' empty p shells aren't projected on, so their neighbours' counts and shares take in part of that weight.", "The d shell of Y is wide enough to take in part of the neighbours' states, so its weight in the filled states and at the Fermi level can be too high.", "These states are calculated without spin–orbit coupling, which would split Pt 5d and Se 4p."], "structure": {"cell": {"a": 8.021, "c": 19.618}, "sites": [["Y", "6c", 0, 0, 0.2433], ["Y", "18h", 0.1605, 0.8395, 0.0851], ["Pt", "3a", 0, 0, 0], ["Se", "9e", 0.5, 0, 0], ["S", "3b", 0, 0, 0.5], ["S", "9d", 0.5, 0, 0.5]], "relaxed_in": "r²SCAN", "starting_structure": "a calculated one from the Alexandria database"}, "values": {"filled_shells": {"Y 4d": {"electrons_per_atom": 2.2, "centre_eV": null, "lower_mark_eV": null, "upper_mark_eV": -0.3}, "Pt 5d": {"electrons_per_atom": 8.9, "centre_eV": -3.74, "lower_mark_eV": -4.5, "upper_mark_eV": -3.4}, "Se 4p": {"electrons_per_atom": 4.6, "centre_eV": -4.91, "lower_mark_eV": -6.2, "upper_mark_eV": -3.9}, "S 3p": {"electrons_per_atom": 4.7, "centre_eV": -5.42, "lower_mark_eV": -6.4, "upper_mark_eV": -4.3}}, "states_at_the_fermi_level_per_eV_per_atom": 0.37, "mean_states_per_eV_per_atom_in_ranges_from_the_fermi_level": {"−1.5 to 0 eV": 0.33, "−0.3 to 0 eV": 0.41, "0 to 0.3 eV": 0.51, "0 to 1.5 eV": 0.53}, "shares_at_the_fermi_level_percent": {"Y 4d": 80, "S 3p": 4, "Se 4p": 3, "Pt 5d": 1, "the rest": 13}, "states_at_the_fermi_level_per_eV_per_atom_of_its_element": {"Y 4d": 0.59, "Pt 5d": 0.059, "Se 4p": 0.06, "S 3p": 0.052}}, "ground_state": {"method": "r²SCAN", "program": "our DFT code", "energy_above_hull_meV_per_atom": 15, "magnetic_order": "none"}, "notes_on_the_results": {"notes": ["Part of Y 4d lies far down, among the s bands, which pull its lower mark down to −10.1 eV, and can pull its centre too, which comes out at −3.56 eV, so neither is given as a value.", "Within 1.5 eV of the Fermi level the density of states, per eV and atom and averaged over about 0.1 eV, is highest (0.81) at +1.45 eV. Unaveraged, it is under 0.002, as in a gap or a very light band, from about −3.24 to −1.34 eV."]}, "run_times": {"this_property": ["Our DFT code, r²SCAN single point with density of states (16 atoms, 6×6×6 k-mesh, 10×10×10 k-mesh for the density of states): 35 s on 16 vCPUs (AMD EPYC)."]}}